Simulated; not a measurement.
{"formula": "Mo5Ge3", "space_group": "P6_3/mcm", "property": "relaxed structure and ground state", "method": {"name": "rVV10", "program": "VASP 6.6.1", "in_general": "The crystal is relaxed with density functional theory in VASP, a plane-wave PAW code, using rVV10, a nonlocal van der Waals functional, with spin. DFT starts from a learned potential's guess (PET-MAD or PET-OMat) where that lies near the starting structure, and from the starting structure too where the guess goes far. A few collinear magnetic orders are tried wherever a moment survives, and the relaxation keeps the starting symmetry unless such an order lowers it. All this is at 0 K, for perfectly ordered crystals, without zero-point energy, spin–orbit coupling or a Hubbard U. VASP gives the energies, forces and stresses, and our own optimiser moves the atoms and the cell, with the stress corrected for the finite cutoff."}, "values": {"volume_Å3_per_atom": 15.81, "density_g_per_cm3": 9.16, "formation_energy_eV_per_atom": 0.064, "band_gap_eV": 0.0, "magnetic_order": "none"}, "structure": {"cell": {"a": 7.503, "c": 5.187}, "sites": [["Mo", "4d", "1/3", "2/3", 0], ["Mo", "6g", 0.2309, 0, 0.25], ["Ge", "6g", 0.6055, 0, 0.25]], "relaxed_in": "rVV10", "starting_structure": "a calculated one from the Materials Project", "before_relaxation": {"space_group": "P6_3/mcm", "cell": {"a": 7.478, "c": 5.129}, "sites": [["Mo", "4d", "1/3", "2/3", 0], ["Mo", "6g", 0.2328, 0, 0.25], ["Ge", "6g", 0.6074, 0, 0.25]]}}, "notes_on_the_results": {"notes": ["Relaxed Mo₅Ge₃: space group P6_3/mcm, 16 atoms in the primitive cell, 15.81 Å³ per atom, 9.16 g/cm³", "Neighbours: Mo1 has 8 Mo (2 at 2.59 and 6 at 3.23 Å) and 6 Ge at 2.65 Å. Mo2 has 5 Ge (2 at 2.58, 1 at 2.81 and 2 at 2.87 Å) and 10 Mo (2 at 3.00, 4 at 3.12 and 4 at 3.23 Å). Ge has 9 Mo at 2.58 to 2.87 Å and 2 Ge at 3.04 Å.", "Formation energy: 0.064 eV per atom, from bcc Mo (space group Im-3m) and Ge (space group Fd-3m).", "Magnetism: no moments. No lower state came from starting with parallel or opposed spins.", "Band gap (rVV10): none, so it is a metal. The density of states at the Fermi level, averaged over about 0.1 eV, is 0.97 per eV per atom."]}, "run_times": {"this_calculation": ["The learned potential PET-MAD, first guess at the structure, which DFT may not use (16 atoms): 16 s on 4 vCPUs (Intel Xeon).", "VASP, rVV10 single point, 10 runs (16 atoms): from 82 s (36 k-points, spin-polarised, light settings) to 4.2 min (150 k-points, spin-polarised, light settings) on 32 vCPUs, summing to 31 min.", "The learned potential PET-OMat, finite-difference Hessian to precondition DFT's relaxation, 2 runs (16 atoms): 10 to 18 s each on 4 vCPUs (AMD EPYC).", "VASP, rVV10 relaxation, 2 runs (16 atoms): 4.9 min (96 k-points, 4 steps) and 6.6 min (216 k-points, 3 steps) on 32 vCPUs.", "VASP, rVV10 single point with band energies (16 atoms, 216 k-points, bands at 68 k-points): 5.3 min on 32 vCPUs (AMD EPYC).", "Together these used 25 vCPU-hours."]}}